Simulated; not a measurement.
{"formula": "BiNiO3", "space_group": "P-1", "property": "lattice thermal conductivity", "of": {"temperature_K": 600}, "method": {"name": "the phonons' Boltzmann equation with three-phonon, four-phonon and isotope scattering but none by spins, and wave-like tunnelling between branches, on forces from r²SCAN+U", "program": "The DFT code, phono3py 4.13 and FourPhonon 1.3, with our own scripts for the force constants", "known_error": "In our test of r²SCAN near 300 K on 7 crystals with such strongly damped phonons, it was typically a factor of 1.4 from the measured value, and mostly too low. None of those was a metal or a magnet, or held hydrogen."}, "notes": ["The conductivity is a mean over directions, for the perfect lattice as it is at 0 K, whether or not that survives to this temperature.", "The force constants were fitted to the forces in 142 randomly displaced supercells, with Born charges found by perturbation theory with PBEsol+U, on the crystal as relaxed in that, with a U of 6.2 eV on Ni.", "The forces are those of the ferrimagnetic state that was calculated, at 0 K. Heat that the spins carry is left out, and so is their scattering of phonons. That scattering would lower the lattice's part, above all where the spins are disordered. In our test at 300 K, MnF₂, MnO and MnTe, and NiO and Fe₂O₃ with a U, came out at 0.7 to 1.4 times their measured conductivities, but Cr₂O₃ at 3.4 times.", "The strongest bonds set the cubic forces' share, which says little of a loosely held atom.", "The carriers' medians are weighted by the heat that each mode carries, and that of the free path needn't be the product of the other two. These medians follow whichever modes still carry the heat, so more scattering can raise them.", "Branches are counted from the lowest at each wavevector.", "The phonons' mesh has 315 wavevectors, and a listed mode's share of the heat is that of all its equivalent wavevectors together. The modes nearest Γ also stand for the longer waves that the mesh misses, so their shares, and those of the lowest frequencies, depend on the mesh.", "Tunnelling between branches is in the conductivity, and is left out of the shares of the heat and of the medians.", "The grains' walls are taken to scatter every phonon. The values by axis within one grain have the bulk crystal's tunnelling.", "An element's sites are numbered in the order in which the structure lists them.", "The heat capacity and the diffusivity too are the vibrations' alone.", "Wavevectors q are in the reciprocal axes of the conventional cell.", "The vibrations are calculated without spin–orbit coupling, which can shift them with such heavy atoms.", "The remaining notes are on the crystal's structure and ground state.", "The measured crystal that matches it was made under high pressure, and may be only metastable at normal pressure.", "In our tests on oxides of divalent Mn or Ni, the gap in r²SCAN with a U was mostly too narrow, by up to 1.8 eV.", "r²SCAN+U can choose the wrong magnetic order, or give one to a crystal that really has none."], "caution": "Some of these results are doubtful; see the notes after them.", "values": {"conductivity_W_per_m_K": 1.8, "conductivity_by_axis_W_per_m_K": {"a": 1.9, "b": 1.7, "c": 1.7}, "principal_conductivities_W_per_m_K": [1.5, 1.7, 2.1], "isotopically_pure_conductivity_W_per_m_K": 1.8, "conductivity_in_100_nm_grains_W_per_m_K": 1.5, "conductivity_by_axis_within_one_100_nm_grain_W_per_m_K": {"a": 1.6, "b": 1.5, "c": 1.4}, "frequency_below_which_heat_is_carried_in_100_nm_grains_cm-1": {"50%": 50, "90%": 229}, "percent_of_heat_by_the_lowest_three_branches_in_100_nm_grains": 70, "lattice_thermal_diffusivity_mm2_per_s": 0.54, "isochoric_heat_capacity_MJ_per_m3_K": 3.32, "heat_carriers": {"median_free_path_nm": 18, "median_speed_km_per_s": 2.5, "median_lifetime_ps": 5.7, "percent_of_heat_capacity_that_carries_half_the_heat": 0.36}, "frequency_below_which_heat_is_carried_cm-1": {"50%": 42, "90%": 198}, "percent_of_heat_by_frequency_cm-1": {"0 to 50": 59, "50 to 100": 24, "100 to 150": 4, "150 to 200": 3, "200 to 250": 3, "250 to 300": 1, "300 to 350": 1, "over 350": 4}, "percent_of_heat_by_branch": {"1": 26, "2": 33, "3": 18, "4": 2, "5": 2, "6": 2, "7 to 60": 18}, "modes_that_carry_the_most_heat": [{"branch": 3, "at": "q = (1/9, 0, 0)", "equivalent_wavevectors": 2, "frequency_cm-1": 36, "speed_km_per_s": 5.2, "lifetime_ps": 13, "percent_of_heat": 4.5}, {"branch": 2, "at": "q = (1/9, 0, 0)", "equivalent_wavevectors": 2, "frequency_cm-1": 20, "speed_km_per_s": 2.8, "lifetime_ps": 38, "percent_of_heat": 4.0}, {"branch": 2, "at": "q = (0, 0, 1/5)", "equivalent_wavevectors": 2, "frequency_cm-1": 25, "speed_km_per_s": 2.9, "lifetime_ps": 25, "percent_of_heat": 3.9}, {"branch": 1, "at": "q = (0, 0, 1/5)", "equivalent_wavevectors": 2, "frequency_cm-1": 23, "speed_km_per_s": 2.7, "lifetime_ps": 28, "percent_of_heat": 3.7}, {"branch": 2, "at": "q = (0, 1/7, 0)", "equivalent_wavevectors": 2, "frequency_cm-1": 25, "speed_km_per_s": 2.8, "lifetime_ps": 23, "percent_of_heat": 3.2}, {"branch": 1, "at": "q = (1/9, 1/7, 0)", "equivalent_wavevectors": 2, "frequency_cm-1": 28, "speed_km_per_s": 2.8, "lifetime_ps": 22, "percent_of_heat": 2.4}, {"branch": 3, "at": "q = (0, 0, 1/5)", "equivalent_wavevectors": 2, "frequency_cm-1": 37, "speed_km_per_s": 4.2, "lifetime_ps": 7.3, "percent_of_heat": 2.3}, {"branch": 1, "at": "q = (1/9, −1/7, 0)", "equivalent_wavevectors": 2, "frequency_cm-1": 31, "speed_km_per_s": 2.8, "lifetime_ps": 17, "percent_of_heat": 1.8}], "heat_capacity_weighted_anharmonic_linewidth_percent_of_frequency": 6.2, "cubic_forces_at_classical_thermal_displacements_percent_of_harmonic": 22, "four_phonon_percent_of_heat_carrying_phonons_scattering": 11, "tunnelling_percent_of_conductivity": 30}, "structure": {"cell": {"a": 5.403, "b": 5.666, "c": 7.734, "alpha": 87.88, "beta": 90.04, "gamma": 88.29}, "sites": [["Bi", "2i", 0.0086, 0.4451, 0.2311], ["Bi", "2i", 0.4891, 0.9406, 0.2773], ["Ni", "1a", 0, 0, 0], ["Ni", "1b", 0, 0, 0.5], ["Ni", "1e", 0.5, 0.5, 0], ["Ni", "1h", 0.5, 0.5, 0.5], ["O", "2i", 0.1434, 0.9651, 0.7494], ["O", "2i", 0.1659, 0.672, 0.0306], ["O", "2i", 0.2151, 0.7301, 0.4128], ["O", "2i", 0.3169, 0.1658, 0.0859], ["O", "2i", 0.3281, 0.1874, 0.4565], ["O", "2i", 0.3933, 0.4219, 0.7589]], "relaxed_in": "r²SCAN+U (U = 2.4 eV on Ni)", "starting_structure": "a measured one from the Crystallography Open Database"}, "ground_state": {"method": "r²SCAN+U", "program": "dft", "energy_above_hull_meV_per_atom": 26, "magnetic_order": "ferrimagnetic"}, "notes_on_the_results": {"notes": ["The direction of the lowest principal value lies 39° from b.", "The conductivity would be 9% higher without four-phonon scattering, and unchanged in the relaxation-time approximation.", "Our own correction for the longest sound waves, which phono3py's mesh samples poorly, gives 13% of the conductivity.", "Tunnelling isn't calculated again for the mean values without four-phonon scattering, with one isotope of each element and in grains, but is held at 0.54 W/(m K).", "By the fitted force constants, the lowest optical mode at Γ is 73 cm⁻¹, moving the atoms mostly along c, with 91% of its kinetic energy on Bi (47% on Bi2 and 44% on Bi1); and the lowest mode of the waves that double the cell, at q = (0, 1/2, 1/2), is 51 cm⁻¹, with 86% of its kinetic energy on Bi (75% on Bi2 and 11% on Bi1).", "At 600 K its phonons are strongly damped. Heat then also shifts their frequencies, which is left out, and can change the value by a third or more.", "A separate calculation of its harmonic spectrum, by frozen waves, found no imaginary mode at its own wavevectors.", "The remaining notes are on the crystal's structure and ground state.", "Its opposed Ni moments are equal, as in an antiferromagnet, and it counts as ferrimagnetic only because no symmetry relates their sites."]}, "run_times": {"this_property": ["Drawing of randomly displaced supercells: 3 s on 4 vCPUs (AMD EPYC).", "r²SCAN+U single point, 146 runs (spin-polarised): from 22 s (60 atoms, 2×2×2 k-mesh) to 2.8 min (100 atoms, 2×2×2 k-mesh) on 16 vCPUs, summing to 2.4 h.", "PBEsol+U single point (20 atoms, 36 k-points, spin-polarised): 42 s on 4 vCPUs (AMD EPYC).", "PBEsol+U single point, 2 runs (20 atoms, spin-polarised): 23 s (168 k-points) and 45 s (192 k-points) on 16 vCPUs.", "PBEsol+U relaxation (20 atoms, 80 k-points, spin-polarised, 7 steps): 33 s on 16 vCPUs (AMD EPYC).", "PBEsol+U single point with band energies, 3 runs (20 atoms, 168 k-points, spin-polarised): from 27 s (bands at 91 k-points) to 46 s (bands at 278 k-points) on 16 vCPUs (AMD EPYC), summing to 1.7 min.", "PBEsol+U DFPT permittivity and Born charges with their ground state (20 atoms, 96 k-points, 800-point k-mesh for the field's response in a reduced basis, spin-polarised): 8.8 min on 32 vCPUs (Intel Xeon).", "phono3py and FourPhonon, phonon Boltzmann transport with three-phonon scattering and randomly sampled four-phonon processes, after a fit of force constants to given forces (20 atoms, 315 three-phonon q-points): 12 min on 16 vCPUs (Intel Xeon).", "Together these used 48 vCPU-hours."]}}